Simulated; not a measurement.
{"formula": "C26H22Cl2IrN6", "space_group": "P-1", "property": "refractive index and optical absorption", "method": {"name": "r²SCAN+rVV10 by independent particles, moved to HSE06's gap, without excitons, local fields, phonons or spin–orbit coupling", "program": "dft", "known_error": "We have no test on magnets, and in our tests on 54 other crystals with direct gaps over 1.2 eV, it missed the refractive index measured below the gap by 3% on average."}, "notes": ["In a magnet one shift for all transitions is crude, and those within an ion's own shell, which colour many such crystals, are missing. If p, d or f levels of Ir form a band edge, spin–orbit coupling mixes them, which can brighten a weak or forbidden transition, though not one that parity forbids, and can shrink the spread between polarisations.", "The onsets rest on HSE06's gap, which is too narrow in such crystals, and leave out excitons, which lower a real edge and so take back much of that error, or reverse it. In our two tests, that gap lay 0.3 and 0.4 eV above the measured edge of absorption.", "Coordinates of k are in the reciprocal axes of the conventional cell.", "The remaining notes are on the crystal's structure and ground state.", "r²SCAN+rVV10 can choose the wrong magnetic order, or give one to a crystal that really has none."], "caution": "Some of these results are doubtful; see the notes after them.", "structure": {"cell": {"a": 6.078, "b": 10.412, "c": 10.894, "alpha": 67.32, "beta": 79.95, "gamma": 70.83}, "sites": [["Ir", "1a", 0, 0, 0], ["C", "2i", 0.0479, 0.1593, 0.1482], ["C", "2i", 0.0643, 0.2541, 0.3222], ["C", "2i", 0.1059, 0.2619, 0.1893], ["C", "2i", 0.1267, 0.3472, 0.3632], ["C", "2i", 0.2059, 0.3676, 0.0977], ["C", "2i", 0.2186, 0.2374, 0.7323], ["C", "2i", 0.2296, 0.4506, 0.2718], ["C", "2i", 0.2668, 0.4614, 0.1389], ["C", "2i", 0.2654, 0.0965, 0.7327], ["C", "2i", 0.3593, 0.3232, 0.6533], ["C", "2i", 0.4091, 0.8705, 0.4243], ["C", "2i", 0.4505, 0.043, 0.6527], ["C", "2i", 0.453, 0.7306, 0.4242], ["N", "2i", 0.0978, 0.9168, 0.7688], ["N", "2i", 0.1251, 0.0089, 0.8147], ["N", "2i", 0.1324, 0.1321, 0.0384], ["H", "2i", -0.0121, 0.1719, 0.3929], ["H", "2i", 0.07, 0.2787, 0.7915], ["H", "2i", 0.098, 0.338, 0.4669], ["H", "2i", 0.2327, 0.3786, -0.0064], ["H", "2i", 0.269, 0.1702, 0.9877], ["H", "2i", 0.2786, 0.5242, 0.3029], ["H", "2i", 0.2649, 0.9133, 0.4851], ["H", "2i", 0.3219, 0.4323, 0.6537], ["H", "2i", 0.3394, 0.5453, 0.0673], ["H", "2i", 0.3411, 0.6641, 0.4844], ["H", "2i", 0.4844, 0.9334, 0.6549], ["Cl", "2i", 0.3354, 0.8063, 0.0785]], "relaxed_in": "r²SCAN+rVV10", "starting_structure": "a measured one from the Crystallography Open Database"}, "values": {"refractive_index_at_long_wavelengths": 2.13, "electronic_permittivity": 4.52, "refractive_index_at_589_nm": 1.9, "refractive_index_at_589_nm_by_polarisation": {"at 7° from c": 1.24, "at 45° from a": 1.75, "at 37° from b": 2.5}, "birefringence_at_long_wavelengths": 0.738, "birefringence_at_589_nm": 1.267, "abbe_number": null, "onset_of_direct_absorption_at_1_per_μm_eV": 1.24, "onset_above_band_gap_eV": 0.34, "onset_of_direct_absorption_at_10_per_μm_eV": 1.25, "direct_absorption_at_589_nm_per_μm": 1.4, "efficiency_of_an_ideal_solar_cell_0.5_μm_thick_by_direct_absorption_percent": 14.2}, "ground_state": {"method": "r²SCAN+rVV10", "program": "dft", "energy_above_hull_meV_per_atom": 247, "magnetic_order": "ferromagnetic", "kind_of_order_is_decided_in_this_method": false}, "notes_on_the_results": {"notes": ["Every transition is moved up by 0.33 eV, which makes the least direct gap 1.24 eV, as in HSE06. The band gap in HSE06 is 0.90 eV, and without a phonon or the flip of a spin nothing is absorbed between the two.", "The transition across r²SCAN+rVV10's least direct gap, at the zone-boundary point k = (0.5, 0, 0.5), is weak: its Kane energy 2|p|²/m is 0.35 eV, as a mean over polarisations. The first transition at that point whose mean Kane energy is 1 eV or more lies 1.91 eV higher. But absorption is strong just above that gap, so the transition across the least direct gap doesn't describe the edge.", "Some polarisation reaches 1 per μm at 1.24 eV, but from 1.54 to 1.80 eV none does, and only at 2.52 eV do they all. The first polarisation lies at 14° from c and the last at 48° from a, 79° apart. In between, the strongest absorption falls back to 0.00 per μm, at 1.68 eV.", "Up to 8 eV, the mean ε₂, smoothed by 0.1 eV, has 5 peaks, of which the lowest in energy and the most prominent are 4.5 at 1.3 eV, 0.72 at 2.0 eV, 2.4 at 3.1 eV and 4.7 at 5.7 eV.", "Light of 589 nm lies above the direct gap, so the index there is the real part of a complex one, which we haven't tested and which can change fast with the wavelength. The mean index rises by 0.2306 from 656 to 486 nm, for an Abbe number of 3.9, which doesn't count, since the crystal absorbs at or near those wavelengths.", "Sunlight (AM1.5G) offers 52.1 mA/cm² above the band gap of 0.90 eV, of which a film 500 nm thick on a mirror, with no reflection at its front, absorbs 25.8 by direct transitions. With only the radiative loss of a perfect absorber with that gap, a film's efficiency would be 14.2%.", "A weaker band lies below the main absorption, and the onset at 1 per μm may be either's.", "The remaining notes are on the crystal's structure and ground state.", "Its volume ends 5% smaller than in the measured structure from which it began. The calculation leaves out thermal and zero-point expansion.", "The magnetic order is undecided, since no order with opposed spins was tried.", "In r²SCAN+rVV10, a gap as narrow as this crystal's is often half the real one, or less."]}, "run_times": {"this_property": ["HSE06 single point with band energies (57 atoms, 12 k-points, bands at 6 k-points, spin-polarised): 1.8 min on 32 vCPUs (Intel Xeon).", "PBEsol+U single point (57 atoms, 8 k-points, spin-polarised): 10 s on 16 vCPUs (Intel Xeon).", "HSE06 single point (57 atoms, 12 k-points, spin-polarised): 48 s on 32 vCPUs (Intel Xeon).", "r²SCAN+rVV10 single point with independent-particle optics (57 atoms, 72 k-points, 36-point k-mesh for the optics, 241 bands, k·p interpolation between the k-points, spin-polarised): 1.7 min on 16 vCPUs (AMD EPYC).", "r²SCAN+rVV10 single point with independent-particle optics (57 atoms, 72 k-points, 1 k-point for the optics, 74 empty bands, spin-polarised): 2.8 min on 16 vCPUs (Intel Xeon).", "Together these used 2.6 vCPU-hours."]}}